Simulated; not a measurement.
{"formula": "SbSBr", "space_group": "Pnma", "property": "relaxed structure and ground state", "method": {"name": "r²SCAN-L", "program": "VASP 6.6.1", "in_general": "The crystal is relaxed with density functional theory in VASP, a plane-wave PAW code, using r²SCAN-L, a meta-GGA functional that takes the density's Laplacian in place of the orbitals' kinetic energy, with spin. DFT starts from a learned potential's guess (PET-MAD or PET-OMat) where that lies near the starting structure, and from the starting structure too where the guess goes far. A few collinear magnetic orders are tried wherever a moment survives, and the relaxation keeps the starting symmetry unless such an order lowers it. All this is at 0 K, for perfectly ordered crystals, without zero-point energy, spin–orbit coupling, a Hubbard U or long-range dispersion forces. VASP gives the energies, forces and stresses, and our own optimiser moves the atoms and the cell, with the stress corrected for the finite cutoff. With moments it converges badly in VASP at these settings. In our tests on 16 small magnets a tenth of its runs failed, and only four crystals had a result after four or more hours on 16 CPUs. Four elements that it doesn't take here converged in it to energies that seem too low by over 0.1 eV per atom, and a compound could do the same.", "caveats": ["In our tests this functional took one or more elements, which it isn't run on, to energies that seem too low by over 0.1 eV per atom. A compound could do the same."]}, "structure": {"cell": {"a": 8.489, "b": 3.975, "c": 10.032}, "sites": [["Sb", "4c", 0.1134, 0.25, 0.1322], ["S", "4c", 0.3401, 0.25, 0.4573], ["Br", "4c", 0.0185, 0.25, 0.6827]], "relaxed_in": "r²SCAN-L", "starting_structure": "a measured one from the Crystallography Open Database", "before_relaxation": {"space_group": "Pnma", "cell": {"a": 8.178, "b": 3.934, "c": 9.7}, "sites": [["Sb", "4c", 0.1231, 0.25, 0.1321], ["S", "4c", 0.337, 0.25, 0.4518], ["Br", "4c", 0.0132, 0.25, 0.6768]]}}, "values": {"volume_Å3_per_atom": 28.21, "density_g_per_cm3": 4.59, "formation_energy_eV_per_atom": -0.499, "band_gap_eV": 1.94, "least_direct_gap_eV": 1.99, "magnetic_order": "none"}, "measured": ["Measured at an unlisted temperature: a = 8.178 Å, b = 3.934 Å and c = 9.700 Å (Inushima, Journal of Physics and Chemistry of Solids 60, 587, 1999; COD 1521208). The relaxed volume is 8.5% larger. In the measured cell, the relaxed fractional coordinates put every atom within 0.08 Å of its measured place."], "notes_on_the_results": {"notes": ["Relaxed SbSBr: space group Pnma, 12 atoms in the primitive cell, 28.21 Å³ per atom, 4.59 g/cm³", "Neighbours: Sb has 3 S (1 at 2.49 and 2 at 2.68 Å) and 2 Br at 2.94 Å. S has 3 Sb (1 at 2.49 and 2 at 2.68 Å). Br has 2 Sb at 2.94 Å (85° apart). The shortest Sb–Sb distance is 3.83 Å.", "The strongest bonds, judged by their lengths, form chains, and the shortest contact between those is S–Br at 3.54 Å.", "Formation energy: −0.499 eV per atom, from rhombohedral Sb (space group R-3m), orthorhombic S₈ (space group Fddd) and solid Br₂ (space group Cmce).", "Magnetism: no moments survive from a start with parallel spins.", "Band gap (r²SCAN-L): 1.94 eV, indirect, from a point near k = (0, 0.21, 0) to a point near k = (0.25, 0, 0.33). The least direct gap is 1.99 eV, at a point near k = (0.25, 0, 0.33). Here k is in the reciprocal axes of the conventional cell."]}, "run_times": {"this_calculation": ["VASP, r²SCAN-L single point (12 atoms, 16 k-points, spin-polarised, light settings): 4.8 min on 4 vCPUs (Intel Xeon).", "The learned potential PET-OMat, finite-difference Hessian to precondition DFT's relaxation, 2 runs (12 atoms): 9 to 14 s each on 4 vCPUs (AMD EPYC).", "VASP, r²SCAN-L relaxation, 2 runs (12 atoms): 5.3 min (72 k-points, 3 steps) and 7.0 min (16 k-points, 6 steps) on 16 vCPUs (AMD EPYC).", "VASP, r²SCAN-L single point with band energies (12 atoms, 36 k-points, bands at 114 k-points): 5.4 min on 16 vCPUs (AMD EPYC).", "Together these used 5.1 vCPU-hours."]}}